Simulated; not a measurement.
{"formula": "MgHfIr2", "space_group": "P4/mmm", "property": "orbital make-up of the electronic states", "method": {"name": "r²SCAN, with Löwdin's projections of the states", "program": "our DFT code", "known_error": "In our tests on 61 crystals, our DFT code and VASP agreed within 0.05 eV on a centre and 1 point on a share nine times in ten, but another choice of orbitals often changes a share by 10 to 60% of itself, and typically moves a centre by 0.1 eV, or by 0.3 for an early metal's d and 0.7 for a metal's p."}, "notes": ["Our DFT code projects the states on free atoms' orbitals, made orthogonal by Löwdin's method, and our own script averages over energy, so counts and shares are approximate.", "A shell's centre is the mean energy of the middle 80% of its filled states, over all its element's atoms, and its marks are the means around their 10% and 90% points. Its count includes its share of the bonds, so a formally empty shell has one too.", "Energies are from the Fermi level, and states are counted down to −12 eV, or −17 for Hf 5d. A shell may have gaps between its marks, so its centre is a mean and needn't be a level. Weight in a distant band can pull a mark far out, and the centre too.", "Densities of states are of both spins, and are converged to about 5%, except beside narrow peaks and in dips. Those at the Fermi level are averaged over about 0.1 eV, so beside a steep edge they take in its tail.", "The rest of the states lies in shells that aren't named, such as most elements' outer s, or in no orbital, as between the atoms. Most metals' empty p shells aren't projected on, so their neighbours' counts and shares take in part of that weight.", "These states are calculated without spin–orbit coupling, which would split Hf 5d and Ir 5d."], "structure": {"cell": {"a": 3.219, "c": 6.212}, "sites": [["Mg", "1a", 0, 0, 0], ["Hf", "1b", 0, 0, 0.5], ["Ir", "2h", 0.5, 0.5, 0.2491]], "relaxed_in": "r²SCAN", "starting_structure": "a calculated one from the Open Quantum Materials Database"}, "values": {"filled_shells": {"Hf 5d": {"electrons_per_atom": 3.0, "centre_eV": -3.79, "lower_mark_eV": -5.7, "upper_mark_eV": -1.4}, "Ir 5d": {"electrons_per_atom": 8.2, "centre_eV": -3.26, "lower_mark_eV": -5.0, "upper_mark_eV": -1.7}}, "states_at_the_fermi_level_per_eV_per_atom": 0.21, "mean_states_per_eV_per_atom_in_ranges_from_the_fermi_level": {"−1.5 to 0 eV": 0.28, "−0.3 to 0 eV": 0.13, "0 to 0.3 eV": 0.28, "0 to 1.5 eV": 0.51}, "shares_at_the_fermi_level_percent": {"Ir 5d": 71, "Hf 5d": 12, "the rest": 17}, "states_at_the_fermi_level_per_eV_per_atom_of_its_element": {"Hf 5d": 0.1, "Ir 5d": 0.3}}, "ground_state": {"method": "r²SCAN", "program": "our DFT code", "energy_above_hull_meV_per_atom": 35, "magnetic_order": "none"}, "notes_on_the_results": {"notes": ["Within 1.5 eV of the Fermi level the density of states, per eV and atom and averaged over about 0.1 eV, is highest (0.70) at the upper end of that range. Within 1.5 eV of the Fermi level it is lowest (0.13) at −0.05 eV.", "The remaining notes are on the crystal's structure and ground state.", "The crystal lies 35 meV per atom above another structure of this formula, one from the Materials Project in space group Fm-3m."]}, "run_times": {"this_property": ["Our DFT code, r²SCAN single point with density of states (4 atoms, 726 k-points, 4,400-point k-mesh for the density of states): 19 s on 4 vCPUs (AMD EPYC)."]}}